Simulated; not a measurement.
{"formula": "BaCu2SnSe4", "space_group": "Ama2", "property": "dielectric response", "method": {"name": "r²SCAN perturbation theory for the field, and r²SCAN+rVV10 finite displacements for the vibrations, at 0 K", "program": "dft", "known_error": "In our tests against measurements, in r²SCAN, electronic permittivities over 5, in transition metals' compounds, were typically 16% too high (12 crystals), and static ones under 20 in those compounds were 13% off (10, mostly measured at room temperature)."}, "notes": ["In our tests on crystals that have gaps under 1.5 eV and no Pb or Bi, the electronic permittivity was up to 40% off.", "Our six compounds of Cu had electronic permittivities 15 to 38% too high.", "The indices and the reflectance, at normal incidence, hold well below the gap and above the vibrations, and the polarisability is by Clausius and Mossotti's relation. A single permittivity is a mean over directions, and the single index and the reflectance follow from the mean electronic permittivity. The principal indices are listed lowest first, and the birefringence is their spread.", "Tensors have x along a and y in the plane of a and b, and a Born tensor is that of the atom at its site's listed position, with a row for each direction of the field. An element's sites are numbered in the structure's order.", "The listed frequencies are harmonic, at Γ and transverse, with each degenerate set given once. Stability away from Γ wasn't calculated.", "The static permittivity is for a cell that keeps its shape, so it leaves out any part from a piezoelectric strain.", "The values leave out spin–orbit coupling.", "The remaining notes are on the crystal's structure and ground state.", "r²SCAN+rVV10 puts Cu's and Ag's filled d levels too high, so such a compound's gap is typically 0.6 to 1.1 eV too narrow, and can close."], "caution": "Some of these results are doubtful; see the notes after them.", "values": {"static_permittivity": 12.3, "electronic_permittivity": 8.66, "ionic_permittivity": 3.65, "refractive_index": 2.94, "principal_refractive_indices": [2.761, 2.974, 3.083], "birefringence": 0.322, "reflectance_below_the_gap": 0.243, "electronic_polarisability_Å3_per_formula_unit": 35.8, "static_permittivity_tensor": [[12.5, 0, 0], [0, 11.6, 0], [0, 0, 12.8]], "electronic_permittivity_tensor": [[8.85, 0, 0], [0, 7.62, 0], [0, 0, 9.5]], "born_charges_e": [{"site": "Ba", "mean": 2.83, "tensor": [[2.88, -0.13, 0], [-0.66, 3.23, 0], [0, 0, 2.38]]}, {"site": "Cu", "mean": 0.86, "tensor": [[1.15, -0.1, -0.18], [0.01, 0.55, -0.07], [0.1, 0.07, 0.89]]}, {"site": "Sn", "mean": 2.88, "tensor": [[2.63, 0, 0], [0, 2.89, -1.09], [0, 0.26, 3.13]]}, {"site": "Se1", "mean": -1.78, "tensor": [[-1.65, 0, 0], [0, -1.81, 0.46], [0, 0.06, -1.86]]}, {"site": "Se2", "mean": -2.01, "tensor": [[-2.13, 0, 0], [0, -1.6, 0.47], [0, -0.58, -2.29]]}, {"site": "Se3", "mean": -1.83, "tensor": [[-2.01, -0.53, -0.04], [-0.38, -1.9, 0.37], [0, 0.13, -1.57]]}], "infrared_active_frequencies_cm-1": [51, 53, 56, 57, 64, 72, 81, 83, 84, 87, 93, 94, 103, 106, 111, 116, 119, 128, 136, 140, 152, 156, 160, 161, 175, 178, 187, 193, 194, 202, 225, 225, 227, 241, 241], "permittivity_that_each_adds": [0.02, 0.0, 0.0, 0.15, 0.01, 0.05, 0.04, 0.0, 0.0, 0.0, 0.02, 0.07, 0.02, 0.31, 0.3, 0.72, 0.02, 0.06, 0.25, 0.32, 0.23, 0.02, 0.04, 0.03, 0.05, 0.04, 0.0, 0.12, 0.22, 0.08, 0.0, 0.17, 0.1, 0.14, 0.02], "other_optical_frequencies_cm-1": [50, 52, 72, 84, 93, 124, 129, 153, 180, 233], "highest_polar_longitudinal_frequency_cm-1": 248}, "structure": {"cell": {"a": 11.031, "b": 11.232, "c": 6.745}, "sites": [["Ba", "4a", 0, 0, 0], ["Cu", "8c", 0.1297, 0.2201, 0.404], ["Sn", "4b", 0.25, 0.3514, 0.9044], ["Se", "4b", 0.25, 0.062, 0.253], ["Se", "4b", 0.25, 0.3901, 0.2763], ["Se", "8c", 0.0693, 0.2443, 0.7461]], "relaxed_in": "r²SCAN+rVV10", "starting_structure": "a measured one from the Crystallography Open Database"}, "ground_state": {"method": "r²SCAN+rVV10", "program": "dft", "energy_above_hull_meV_per_atom": 4, "magnetic_order": "none"}, "notes_on_the_results": {"notes": ["The least direct gap is only 0.82 eV in r²SCAN+rVV10, whose gaps are usually too narrow, so the electronic permittivity and the figures that grow with it may be too large. In our tests r²SCAN's ε∞ was 7% above measurement in GaAs, but 29% in Cu₂O, whose band edge has d states.", "Of the 3.65 that the ions add to the mean permittivity, 0.72 comes from the vibration at 116 cm⁻¹ (kinetic energy 37% Ba, 31% Cu and 26% Se), 0.32 from that at 140 cm⁻¹ (47% Cu and 42% Se) and 0.31 from that at 106 cm⁻¹ (49% Se, 30% Cu and 15% Ba). The lowest vibration that adds 0.1 or more is at 57 cm⁻¹ (41% Ba, 33% Cu and 23% Se), and adds 0.15. The polar vibrations' mean frequency, weighted by what each adds and taken over inverse squares, is 119 cm⁻¹.", "The lowest optical vibration's kinetic energy is 69% Ba and 24% Se, and the highest one's 55% Se and 45% Sn."]}, "run_times": {"this_property": ["r²SCAN+rVV10 finite-difference Γ-point phonons with their ground state (16 atoms, 75 k-points): 6.1 min on 16 vCPUs (AMD EPYC).", "r²SCAN DFPT permittivity and Born charges with their ground state (16 atoms, 75 k-points, 144-point k-mesh for the density and further k-points of its own for the field's response): 19 min on 4 vCPUs (Intel Xeon 6975P-C).", "Together these used 2.9 vCPU-hours."]}}